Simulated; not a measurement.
{"formula": "MgMn2V2O8", "space_group": "Amm2", "property": "band gap and magnetic moments under pressure", "method": {"name": "r²SCAN+U (U = 1.7 eV on Mn and 1 eV on V), from cells of slightly less and more volume with the shape and atoms relaxed, at 0 K", "program": "dft", "known_error": "In our tests of r²SCAN on nine mostly stiff crystals without moments, the gap's dE/d ln V was on average 1.0 eV from the measured one and its dE/dP 7 meV per GPa, though a soft crystal's error per GPa can be many times that, and those tests say nothing of a magnet's slopes."}, "notes": ["The remaining notes are on the crystal's structure and ground state.", "In our tests on oxides of divalent Mn or Ni, the gap in r²SCAN with a U was mostly too narrow, by up to 1.8 eV.", "r²SCAN+U can choose the wrong magnetic order, or give one to a crystal that really has none."], "caution": "The crystal's structure or ground state is in some doubt; see the notes after the results.", "values": {"gap_slope_with_pressure_meV_per_GPa": -54.0, "gap_slope_with_log_volume_eV": 5.52, "least_direct_gap_slope_with_log_volume_eV": 4.75, "log_moment_slope_with_log_volume": 0.1, "hydrostatic_bulk_modulus_GPa": 102}, "structure": {"cell": {"a": 6.418, "b": 5.751, "c": 8.754}, "sites": [["Mg", "2a", 0, 0, 0], ["Mn", "4c", 0.2586, 0, 0.3414], ["V", "2a", 0, 0, 0.6893], ["V", "2b", 0.5, 0, 0.9838], ["O", "4c", 0.2067, 0, 0.5769], ["O", "4c", 0.2753, 0, 0.0947], ["O", "4d", 0, 0.2372, 0.822], ["O", "4e", 0.5, 0.2424, 0.8709]], "relaxed_in": "r²SCAN+U (U = 1.7 eV on Mn and 1 eV on V)", "starting_structure": "a calculated one from the Materials Project"}, "ground_state": {"method": "r²SCAN+U", "program": "dft", "energy_above_hull_meV_per_atom": 67, "band_gap_eV": 2.36, "magnetic_order": "antiferromagnetic"}, "notes_on_the_results": {"notes": ["With 2% less and more volume (steps of 0.02 in ln V), and the shape and atoms relaxed, in the same magnetic order, the pressure changes by +2.12 and −1.96 GPa, which is a bulk modulus of 102 GPa. Each 1% of volume changes a by 0.34%, b by 0.34% and c by 0.32%.", "The r²SCAN+U gap changes by −112 meV when squeezed and by +109 meV when stretched, so dE/d ln V is 5.52 eV and dE/dP is −54.0 meV per GPa.", "The least direct gap changes by −99 meV when squeezed and by +90 meV when stretched, so its dE/d ln V is 4.75 eV and its dE/dP is −46.5 meV per GPa.", "The integral of the spin density's size, which is 0.75 μB per atom, changes by −0.21% when squeezed and by +0.20% when stretched, so d ln m/d ln V is 0.10.", "The remaining notes are on the crystal's structure and ground state.", "Learned potentials relaxed some other structures of this formula and put them higher, and DFT didn't calculate them, so one may still be lower."]}, "run_times": {"this_property": ["r²SCAN+U relaxation in a fixed cell, 6 runs (26 atoms, 120 k-points, spin-polarised): from 36 s (2 steps) to 86 s (4 steps) on 16 vCPUs (AMD EPYC), summing to 6.0 min.", "r²SCAN+U single point with band energies, 3 runs (26 atoms, 120 k-points, bands at 48 k-points, spin-polarised): 33 to 65 s each on 16 vCPUs, summing to 2.2 min.", "Together these used 2.2 vCPU-hours."]}}